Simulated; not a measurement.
{"title": "The resistivity that dilute O adds to RhAl", "method": "Plane-wave PAW DFT in our DFT code, at 570 eV with a Fermi–Dirac smearing of 0.1 eV. In a small cell of 64 sites, r²SCAN relaxed each defect from one or more shaken starts with no symmetry, and the lowest end was searched for lower electronic and magnetic states in each functional but LAK, which is run without spin, and only where r²SCAN finds no moment. A moment that gains under 0.01 eV is dropped. That form, and up to two within 0.2 eV of it, were then relaxed with their symmetry held in a large cell of 216 sites at the crystal's own lattice, which chose between them. The resistivity is that of a lone defect in the infinite metal, to all orders in the large cell's self-consistent potential (on 3×3×3 k-points), and is averaged over its equivalent sites and orientations. One at.% is one defect for each 100 of the crystal's atoms. At the Al site, a separate search in that small cell began with the guest in holes beside the empty site, or in the place of an unlike neighbour that had moved onto it. A few of its lowest new ends were further starts, and were ranked in the large cell too. One is taken if it's lower by about 0.02 eV or more. At the Al site, that search had one more start, which was modelled on the lowest form of a wider search of ours, in which learned potentials proposed forms and VASP relaxed them. At the Al site, a lower form of another sort, with the guest well off that site or a host atom off its own, is given separately, as a pair. Its gain is from the final runs, while the energies of the next lowest ends are the relaxations', so the two can differ. PBEsol, RPBE and LAK take the same structure, scaled to their own volume of the crystal. It's the cold, dilute limit, with no phonons, clusters or Kondo effect, and with no spin–orbit coupling unless that is named.", "our tests": "In our r²SCAN tests on about ten symmetric defects in six good metals, a denser mesh or a smearing of 0.04 eV changed the resistivity by at most 2%, and a cell of half the size by at most 4% (or 5% for one very weak scatterer). On 28 impurities' places, about twice as many fresh starts of the same kinds found nothing lower by more than about 0.01 eV, but other kinds of start often did. The functionals' spread is no bound on the error. Every guest between the sites also had a separate search, which began with it in a host atom's place. That found a lower form for about one in twelve, all in compounds, and their records give that form or tell of it. About half of all the guests between the sites also had a wider search in VASP, which led to a form lower than ours for about 4% of them, so some of the rest probably have one too. Where H, B, C, N, O, F, P, S, Cl or Ar stands for a host atom, it was also searched from farther off that site. That found a lower form or pair at about one site in five, as their records say. Other guests had that search only in a few roomy hosts. About 600 of the searched sites also had a wider search in VASP, which led to a still lower form or pair at about 4% of them, so some of the rest probably have one too.", "lab check": "This method passed its lab check on elemental metals. The main method differed from the measured residual resistivities of 67 solutes and vacancies, in 12 elemental metals, by 30% on average, where our limit for passing is 35%. The 6 vacancies were off by a factor of 1.6 on average (5 too high), and the 12 solutes in cobalt by a factor of 1.6 on average (11 too low). The worst was a magnetic solute, too low by a factor of 4.9 in r²SCAN, but within a quarter in three other functionals. The main method differed from 6 less certain values, among them Ru's only two, by a factor of 2.3 on average. We found no measurement for Rh, Ir or a compound.", "host": {"formula": "RhAl", "structure": "CsCl type", "space group": "Pm-3m (221)", "a, b and c in r²SCAN, Å": [2.979, 2.979, 2.979]}, "defects": [{"defect": "O between the sites", "the added resistivity in the dilute limit, in µΩ·cm per at.%, as a mean over directions": {"r²SCAN": 12.8, "PBEsol": 11.7, "RPBE": 11.4, "LAK": 14.2}, "the methods' range, as % of their mean": 22, "that resistivity from the small cell, in r²SCAN": {"relaxed": 13.9}, "the relaxed defect, in r²SCAN": {"nearest atoms' distances from it, Å (and those of their sites in the perfect crystal)": ["2 Al at 1.72 (1.49)"], "largest move of a host atom, Å": 0.23, "swelling of the crystal at a fixed number of sites, Å³, from the stress": 12.8, "Bader charge, e": -1.58, "host atoms' median Bader charges, e": {"Rh": -2.14, "Al": 2.15}}, "search": {"starts": 5, "of which ended in this form": 5}}, {"defect": "O bound to a vacancy on the Rh site", "the added resistivity in the dilute limit, in µΩ·cm per at.%, as a mean over directions": {"r²SCAN": 18.4, "PBEsol": 17.8, "RPBE": 17.4, "LAK": 19.7}, "the methods' range, as % of their mean": 13, "that resistivity from the small cell, in r²SCAN": {"relaxed": 18.6, "with the host's atoms left on their sites": 21.4}, "the relaxed defect, in r²SCAN": {"nearest atoms' distances from it, Å (and those of their sites in the perfect crystal)": ["4 Al at 2.00 (2.13)", "1 Rh at 2.12 (1.83)"], "largest move of a host atom, Å": 0.29, "distance from the site's middle, Å": 1.15, "swelling of the crystal at a fixed number of sites, Å³, from the stress": -1.1, "Bader charge, e": -1.7, "host atoms' median Bader charges, e": {"Rh": -2.14, "Al": 2.15}}, "search": {"starts": 6, "of which ended in this form": 6}}, {"defect": "O beside a vacancy on the Al site", "the added resistivity in the dilute limit, in µΩ·cm per at.%, as a mean over directions": {"r²SCAN": 37.7, "PBEsol": 35.1, "RPBE": 33.2, "LAK": 40.8}, "the methods' range, as % of their mean": 21, "that resistivity from the small cell, in r²SCAN": {"relaxed": 45.6, "with the host's atoms left on their sites": 54.9}, "the relaxed defect, in r²SCAN": {"nearest atoms' distances from it, Å (and those of their sites in the perfect crystal)": ["1 Al at 1.75 (1.61)"], "largest move of a host atom, Å": 0.14, "distance from the site's middle, Å": 1.37, "swelling of the crystal at a fixed number of sites, Å³, from the stress": 2.0, "Bader charge, e": -1.29, "host atoms' median Bader charges, e": {"Rh": -2.13, "Al": 2.15}}, "search": {"starts": 6, "of which ended in this form": 6}, "doubts": ["Some of these results are doubtful; see the notes after them."], "notes_on_the_results": {"doubts": ["The small cell's value is 21% higher, so the large one's may not have converged.", "In r²SCAN it's only metastable, since the same atoms are 0.27 eV lower as a pair: O at a vacancy of Rh, near Rh on the Al site."]}}], "lower pairs": [{"defect": "O at a vacancy of Rh, near Rh on the Al site", "the added resistivity in the dilute limit, in µΩ·cm per at.%, as a mean over directions": {"r²SCAN": 66.0, "PBEsol": 63.4, "RPBE": 61.1, "LAK": 70.2}, "the methods' range, as % of their mean": 14, "its energy less that of O beside a vacancy on the Al site, which has the same atoms, eV": {"r²SCAN": -0.27, "PBEsol": -0.51, "RPBE": -0.32}, "that resistivity from the small cell, in r²SCAN": {"relaxed": 69.3}, "the relaxed defect, in r²SCAN": {"nearest atoms' distances from it, Å (and those of their sites in the perfect crystal)": ["1 Al at 1.95 (2.12)", "1 Al at 1.99 (2.15)", "2 Al at 2.02 (2.13)", "1 Rh at 2.11 (1.82)"], "largest move of a host atom, Å": 2.28, "distance from the site's middle, Å": 3.37, "its distance from the nearest site, which is Rh's, Å": 1.16, "host atoms that moved over 1 Å": ["Rh by 2.28 Å, to 0.30 Å from the nearest site, which is Al's"], "swelling of the crystal at a fixed number of sites, Å³, from the stress": 0.4, "Bader charge, e": -1.7, "host atoms' median Bader charges, e": {"Rh": -2.13, "Al": 2.15}}, "search": {"starts": 7, "of which ended in this form": 1, "next lowest ends, in r²SCAN": [{"eV higher, in the large cell": 0.25, "nearest atoms": {"Al": 1}, "shortest distance, Å": 1.75}]}, "doubts": ["Some of these results are doubtful; see the notes after them."], "notes_on_the_results": {"doubts": ["Its r²SCAN energy of formation is about 0.3 eV lower than in the small cell, and so may not have converged."]}}], "where it sits": {"about": "Each place's energy over the lowest one's, in eV, with any host atom that it replaces returned to the crystal. Vibrations are left out, and this doesn't say how much dissolves. Those of the lower pairs that have a displaced host atom are left out of all this, and can be the lowest near a bound. The energies depend on the host's chemical potentials, and are given at the two outer bounds, where one of its own point defects costs nothing. A compound that forms a second phase first can stop an eV or more short of either. A functional is left out if those defects lack it, or if in it they would form by themselves. A place that is lowest at both bounds is lowest at any composition, and otherwise these don't settle it. From the small cell to the large one, the difference between the host's two chemical potentials moves in r²SCAN by about 0.4 eV at the bound that is rich in Rh and 0.4 eV at the bound that is rich in Al, so these energies may not have converged.", "at the bound that is rich in Rh": {"between the sites": {"r²SCAN": 0.67, "PBEsol": 0.6, "RPBE": 0.61}, "bound to a vacancy on the Rh site": {"r²SCAN": 0.0, "PBEsol": 0.0, "RPBE": 0.0}, "beside a vacancy on the Al site": {"r²SCAN": 0.82, "PBEsol": 0.59, "RPBE": 0.74}}, "at the bound that is rich in Al": {"between the sites": {"r²SCAN": 2.31, "PBEsol": 2.43, "RPBE": 2.12}, "bound to a vacancy on the Rh site": {"r²SCAN": 0.0, "PBEsol": 0.0, "RPBE": 0.0}, "beside a vacancy on the Al site": {"r²SCAN": 4.09, "PBEsol": 4.27, "RPBE": 3.77}}, "halfway between those": {"between the sites": {"r²SCAN": 1.49, "PBEsol": 1.51, "RPBE": 1.36}, "bound to a vacancy on the Rh site": {"r²SCAN": 0.0, "PBEsol": 0.0, "RPBE": 0.0}, "beside a vacancy on the Al site": {"r²SCAN": 2.45, "PBEsol": 2.43, "RPBE": 2.25}}}, "series": ["The resistivity of O between the sites in conductors for wiring", "The resistivity of foreign atoms between the sites of RhAl", "The resistivity of O in place of an atom in conductors for wiring", "The resistivity of foreign atoms on the Rh site of RhAl", "The resistivity of foreign atoms on the Al site of RhAl", "The resistivity of O paired with a vacancy or a displaced atom in conductors for wiring"], "structures, in r²SCAN": {"crystal": {"primitive vectors, Å": [[2.979, 0.0, 0.0], [0.0, 2.979, 0.0], [0.0, 0.0, 2.979]], "atoms, Å": ["Rh 0 0 0", "Al 1.4895 1.4895 1.4895"], "supercell, in primitive vectors": [[3, 3, 3], [-3, 3, -3], [-3, 3, 3]]}, "O between the sites": {"place in the crystal, Å": [0.0, 1.489, 1.489], "nearest atoms, from there": ["O 0 0 0", "Al 1.722 0 0", "Al -1.722 0 0", "Rh 0 -1.646 1.646", "Rh 0 -1.646 -1.646", "Rh 0 1.646 -1.646", "Rh 0 1.646 1.646", "Al 1.467 0 2.994", "Al 1.467 0 -2.994", "Al -1.467 2.994 0", "Al -1.467 -2.994 0", "Al -1.467 0 2.994", "Al 1.467 2.994 0", "Al 1.467 -2.994 0", "Al -1.467 0 -2.994", "Rh 2.985 -1.503 1.503", "Rh 2.985 -1.503 -1.503", "Rh 2.985 1.503 -1.503", "Rh -2.985 1.503 -1.503", "Rh -2.985 1.503 1.503", "Rh -2.985 -1.503 1.503", "Rh 2.985 1.503 1.503", "Rh -2.985 -1.503 -1.503", "Al 4.495 0 0", "Al -4.495 0 0"]}, "O bound to a vacancy on the Rh site": {"place in the crystal, Å": [0.0, 0.0, 0.0], "nearest atoms, from there": ["O 0 1.148 0", "Al 1.402 1.386 -1.402", "Al 1.402 1.386 1.402", "Al -1.402 1.386 -1.402", "Al -1.402 1.386 1.402", "Al -1.439 -1.453 1.439", "Al 1.439 -1.453 1.439", "Al 1.439 -1.453 -1.439", "Al -1.439 -1.453 -1.439", "Rh 0 -3.017 0", "Rh 0 -0.025 3.041", "Rh 0 -0.025 -3.041", "Rh 3.041 -0.025 0", "Rh -3.041 -0.025 0", "Rh 0 3.264 0", "Rh 0 2.962 -2.954", "Rh 2.954 2.962 0", "Rh -2.954 2.962 0", "Rh 0 2.962 2.954", "Rh 2.967 -0.006 2.967", "Rh 2.967 -0.006 -2.967", "Rh -2.967 -0.006 2.967", "Rh -2.967 -0.006 -2.967", "Rh 2.976 -2.978 0", "Rh -2.976 -2.978 0", "Rh 0 -2.978 2.976", "Rh 0 -2.978 -2.976"]}, "O beside a vacancy on the Al site": {"place in the crystal, Å": [1.489, 1.489, 1.489], "nearest atoms, from there": ["O 0 1.371 0", "Rh -1.506 -1.491 1.506", "Rh 1.506 -1.491 1.506", "Rh 1.506 -1.491 -1.506", "Rh -1.506 -1.491 -1.506", "Rh 1.574 1.463 -1.574", "Rh -1.574 1.463 -1.574", "Rh -1.574 1.463 1.574", "Rh 1.574 1.463 1.574", "Al 0 -2.896 0", "Al 0 -0.02 2.957", "Al 0 -0.02 -2.957", "Al 2.957 -0.02 0", "Al -2.957 -0.02 0", "Al 0 3.123 0", "Al 2.964 -2.962 0", "Al -2.964 -2.962 0", "Al 0 -2.962 2.964", "Al 0 -2.962 -2.964", "Al 0 2.964 -2.987", "Al 2.987 2.964 0", "Al -2.987 2.964 0", "Al 0 2.964 2.987", "Al 2.985 -0.001 2.985", "Al 2.985 -0.001 -2.985", "Al -2.985 -0.001 2.985", "Al -2.985 -0.001 -2.985"]}, "O at a vacancy of Rh, near Rh on the Al site": {"place of the site that lost its atom, Å": [1.489, 1.489, 1.489], "nearest atoms, from there": ["Rh -0.184 0.184 0.158", "Rh 1.477 -1.477 -1.484", "Rh 1.507 -1.507 1.511", "Rh 1.519 1.519 -1.517", "Rh -1.519 -1.519 -1.517", "Rh -1.526 -1.631 1.51", "Rh 1.631 1.526 1.51", "Rh -1.54 1.54 -1.624", "Al -0.102 0.102 2.756", "Al -0.066 2.83 0.047", "Al -2.83 0.066 0.047", "Al -0.006 0.006 -2.934", "Al 2.942 0.001 -0.003", "Al -0.001 -2.942 -0.003", "O -1.48 1.48 2.646", "Al -2.905 0.069 2.894", "Al -0.069 2.905 2.894", "Al -2.94 2.94 0.016", "Al 2.961 -2.961 0.004", "Al 2.969 0.001 -2.971", "Al -0.001 -2.969 -2.971", "Al 2.98 0.007 2.983", "Al -0.007 -2.98 2.983", "Al 0.004 2.985 -2.99", "Al -2.985 -0.004 -2.99", "Al 2.992 2.986 -0.009", "Al -2.986 -2.992 -0.009", "Rh -4.512 1.485 1.458", "Rh -1.485 4.512 1.458", "Al -2.88 2.88 2.869", "Rh -1.487 1.487 4.753"]}}, "run_times": ["r²SCAN relaxation of the perfect crystal in our DFT code (2 atoms): 7 s on 8 vCPUs (AMD EPYC).", "r²SCAN relaxations from several starts, without symmetry, in our DFT code, 4 runs (64 to 65 atoms): 542 to 969 s each on 16 vCPUs (AMD EPYC, Intel Xeon).", "r²SCAN search for lower electronic states in our DFT code, 4 runs (64 to 65 atoms): 287 to 614 s each on 16 vCPUs (AMD EPYC, AMD EPYC 9755).", "PBEsol stresses of the perfect crystal, for its volume, in our DFT code (2 atoms): 11 s on 8 vCPUs (AMD EPYC).", "PBEsol search for lower electronic states in our DFT code, 4 runs (64 to 65 atoms): 122 to 364 s each on 16 vCPUs (AMD EPYC).", "RPBE stresses of the perfect crystal, for its volume, in our DFT code (2 atoms): 11 s on 8 vCPUs (AMD EPYC).", "RPBE search for lower electronic states in our DFT code, 4 runs (64 to 65 atoms): 109 to 297 s each on 16 vCPUs (AMD EPYC).", "r²SCAN relaxation in our DFT code, 4 runs (216 to 217 atoms): 158 to 819 s each on 16 vCPUs (AMD EPYC, Intel Xeon).", "r²SCAN residual resistivity in our DFT code, 10 runs (64 to 217 atoms): 58 to 837 s each on 16 vCPUs (AMD EPYC, AMD EPYC 9755).", "PBEsol residual resistivity in our DFT code, 4 runs (216 to 217 atoms): 279 to 845 s each on 16 vCPUs (AMD EPYC).", "RPBE residual resistivity in our DFT code, 3 runs (216 to 217 atoms): 273 to 361 s each on 16 vCPUs (AMD EPYC).", "LAK stresses of the perfect crystal, for its volume, in our DFT code (2 atoms): 11 s on 8 vCPUs (AMD EPYC).", "LAK residual resistivity in our DFT code, 3 runs (216 to 217 atoms): 257 to 483 s each on 16 vCPUs (AMD EPYC).", "r²SCAN single point on the perfect supercell in our DFT code, 2 runs (64 to 216 atoms): 6 to 36 s each on 16 vCPUs (AMD EPYC).", "PBEsol single point on the perfect supercell in our DFT code (216 atoms): 30 s on 16 vCPUs (AMD EPYC).", "RPBE single point on the perfect supercell in our DFT code (216 atoms): 38 s on 16 vCPUs (AMD EPYC).", "r²SCAN stresses of the perfect crystal, for its volume, in our DFT code (2 atoms): 8 s on 8 vCPUs (AMD EPYC).", "RPBE residual resistivity in our DFT code, in which at least one calculation stopped for want of memory: 715 s on 16 vCPUs (AMD EPYC 9755).", "RPBE residual resistivity in our DFT code (216 atoms): 25 s on one H100.", "LAK residual resistivity in our DFT code, in which at least one calculation stopped for want of memory: 366 s on 16 vCPUs (AMD EPYC).", "LAK residual resistivity in our DFT code (216 atoms): 33 s on one H100."]}